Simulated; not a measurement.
{"formula": "Al4C2SeS", "space_group": "I-4", "property": "point defect", "of": {"defect": "B on C's site", "site": ["C", "2c", 0, 0.5, 0.25]}, "method": {"name": "DD-RSH-CAM supercell at one k-point, with the atoms held where r²SCAN left them after a search in PBEsol, and corrected for its size", "program": "VASP 6.6.1, with our DFT code for the band gap and the permittivities, and pydefect 0.10.1 for the correction", "known_error": "Four deep acceptors' levels were 0.4 to 1.2 eV deeper than measured."}, "notes": ["Each charge's spin was chosen at a k-point that splits degenerate levels, and in PBEsol unless another came close there, so a higher one may be the true one. Only the nearest neighbours are listed, so longer bonds may be left out.", "The remaining notes are on the crystal's structure and ground state.", "The gap in r²SCAN is typically 20 to 30% too narrow, by our tests."], "caution": "Some of these results are doubtful; see the notes after them.", "values": {"host_band_gap_eV": 2.62, "stable_charges": [2, 1, 0, -1], "transition_levels": [{"charges": "+2/+1", "above_valence_band_eV": 0.21, "below_conduction_band_eV": 2.41}, {"charges": "+1/0", "above_valence_band_eV": 0.78, "below_conduction_band_eV": 1.84}, {"charges": "0/-1", "above_valence_band_eV": 1.45, "below_conduction_band_eV": 1.17}]}, "structure": {"cell": {"a": 5.099, "c": 9.741}, "sites": [["Al", "8g", 0.1685, 0.2448, 0.1273], ["C", "2a", 0, 0, 0], ["C", "2c", 0, 0.5, 0.25], ["Se", "2b", 0, 0, 0.5], ["S", "2d", 0, 0.5, 0.75]], "relaxed_in": "r²SCAN", "starting_structure": "a calculated one from the Open Quantum Materials Database"}, "ground_state": {"method": "r²SCAN", "program": "our DFT code", "energy_above_hull_meV_per_atom": 8, "magnetic_order": "none"}, "notes_on_the_results": {"notes": ["Charges from +3 to −1 were calculated, in a supercell of 64 atoms whose images lie 10.2 Å apart. There, at one mean-value k-point, away from Γ, VASP relaxed 17 defect structures with PBEsol, and then, with r²SCAN, the best at each charge that the defect held. A relaxation stops, often at its first step in the second functional, once it is predicted to gain under 4 meV more in the first or 8 meV in the second, and that gain is counted. One that runs out of steps may have up to 50 meV left. The size correction (after Kumagai and Oba) uses a static permittivity of 9.1 to 10.9 by axis. Of two sites it is on the one that is lowest at a charge of −1, by 0.07 eV in PBEsol. Its other charges were started only there, and on another site its levels may differ.", "VASP then ran DD-RSH-CAM on five of the defect's structures and on the perfect cell, with the atoms held. Those are the states that were stable in r²SCAN or might become so, and the hybrid hasn't tested any other charge. The valence-band top is the perfect cell's highest level, moved by r²SCAN's step from its k-point to the true top, and the gap of 2.6 eV is DD-RSH-CAM's by our DFT code. DD-RSH-CAM's share of exact exchange falls from 100% at short range to 16% at long range, which is the inverse of the crystal's electronic permittivity, and is half way between at 0.4 Å.", "As the Fermi level rises through the gap, the defect's charge goes from +2 to +1, then 0, then −1. (+2/+1) lies 0.21 eV above the valence-band top and 2.41 eV below the conduction-band bottom. (+1/0) lies 0.78 eV above the valence-band top and 1.84 eV below the conduction-band bottom. (0/−1) lies 1.45 eV above the valence-band top and 1.17 eV below the conduction-band bottom.", "Counting from the valence-band top, the study from r²SCAN's energies, in HSE06's gap of 2.3 eV, has (+2/+1) at 0.15 eV; (+1/0) at 0.68 eV; (0/−1) at 1.39 eV. That puts (+2/+1) 2.14 eV, (+1/0) 1.61 eV and (0/−1) 0.89 eV below HSE06's conduction-band bottom.", "At a charge of −1, it has 4 Al at 2.01 Å, where C had 4 Al at 1.96 Å. At a charge of 0, with one unpaired electron and 48% of the atoms' spin on one B, it has 4 Al at 2.07 Å, where C had 4 Al at 1.96 Å. At a charge of +1, with two unpaired electrons and 45% of the atoms' spin on one B, it has 4 Al at 2.11 to 2.17 Å, where C had 4 Al at 1.96 Å. At a charge of +2, with three unpaired electrons and 45% of the atoms' spin on one B, it has 4 Al at 2.21 Å, where C had 4 Al at 1.96 Å.", "That near the valence-band top, and at so high a charge, (+2/+1) may not lie in the gap at all, given the error of the correction for the cell's size."]}, "run_times": {"this_property": ["Our DFT code, r²SCAN DFPT permittivity and Born charges with their ground state (8 atoms, 128 k-points, further k-points of its own for the field's response): 11 s on 16 vCPUs (AMD EPYC).", "Our DFT code, RPA@r²SCAN dielectric matrix at one q-point with its ground state (8 atoms, 9 k-points, 1,137 empty bands, 150 eV screening cutoff): 17 s on 16 vCPUs (AMD EPYC).", "Our DFT code, DD-RSH-CAM single point (8 atoms, 75 k-points): 24 s on 16 vCPUs (AMD EPYC).", "Our DFT code, DD-RSH-CAM's screened stand-in single point with band energies (8 atoms, 75 k-points, bands at 2 k-points): 33 s on 16 vCPUs (AMD EPYC).", "Our DFT code, r²SCAN single point (8 atoms, 75 k-points): 5 s on 4 vCPUs (AMD EPYC).", "Our DFT code, HSE06 single point with band energies (8 atoms, 75 k-points, bands at 2 k-points): 40 s on 16 vCPUs (AMD EPYC).", "Our DFT code, r²SCAN single point with band energies (8 atoms, 128 k-points, bands at 4 k-points): 7 s on 4 vCPUs (AMD EPYC).", "Our DFT code, r²SCAN DFPT Γ-point phonons, permittivity and Born charges with their ground state (8 atoms, 128 k-points, further k-points of its own for the field's response): 23 s on 16 vCPUs (AMD EPYC).", "pydefect, finite-size charge corrections, 28 runs: 2 to 4 s each on 4 vCPUs, summing to 66 s.", "Its runs, timed or not, include those on the perfect crystal, and the semilocal search for the defect's structures."]}}